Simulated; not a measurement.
{"formula": "Li2W2O7", "space_group": "P-1", "property": "phonon spectrum", "method": {"name": "harmonic phonons by finite displacements in r²SCAN", "program": "The DFT code for the forces and phonopy 4.13 for the interpolation, with our own scripts for the force constants and sums", "known_error": "In our tests of r²SCAN on insulators without moments, the highest optical frequency at Γ, without any longitudinal shift, was typically 1.3% from the measured one (91 crystals) and the entropy at 298 K 1.2% (62), with nine in ten within about 6 and 4%, but one soft polar mode was 30% too low."}, "notes": ["The force constants are from frozen waves at 8 distinct wavevectors, on a superlattice that is at least 10 Å across.", "The LO–TO splitting is from Born charges and ε∞ found by perturbation theory with r²SCAN.", "The optical frequencies at Γ are without the shift of the longitudinal modes.", "The sums over the modes are given whether or not the crystal survives to each temperature, and leave out anharmonicity and thermal expansion.", "An instability between the calculated wavevectors could be missed, as could a weak one to a uniform strain.", "The Debye temperature is that of a Debye spectrum with the same mean frequency, and can lie far from the usual one, which rests on the sound waves.", "The dispersion's lines are in the reciprocal axes of the conventional cell, and run from Γ up to the wave that doubles the primitive cell. A point with * is interpolated, which is least sure for the lowest branches, and can make a real mode imaginary. At ζ = 0 the longitudinal modes have their shift for that direction.", "Wavevectors q are in the reciprocal axes of the conventional cell.", "The values leave out spin–orbit coupling.", "The remaining notes are on the crystal's structure and ground state.", "In a wide-gap oxide of Ti, V, Nb, Ta, Mo or W, the gap in r²SCAN is typically 0 to 15% below the measured edge of absorption, by our tests."], "values": {"has_imaginary_modes": false, "highest_frequency_cm-1": 999, "optical_frequencies_at_gamma_cm-1": [70, 76, 95, 102, 127, 130, 150, 168, 169, 185, 187, 201, 205, 210, 218, 233, 236, 246, 250, 259, 269, 280, 283, 306, 309, 314, 323, 329, 336, 336, 364, 371, 372, 379, 381, 402, 410, 414, 428, 439, 442, 455, 470, 474, 482, 511, 517, 527, 551, 628, 650, 719, 724, 773, 778, 807, 825, 855, 891, 935, 937, 963, 981], "highest_longitudinal_frequency_at_gamma_cm-1": 998, "frequencies_at_zone_boundary_cm-1": {"q = (0, 1/2, 1/2)": [26, 38, 71, 73, 75, 85, 93, 123, 125, 156, 170, 179, 181, 189, 194, 197, 209, 214, 222, 243, 250, 263, 276, 281, 285, 287, 292, 299, 304, 313, 324, 338, 347, 362, 374, 378, 394, 398, 403, 412, 424, 430, 434, 445, 446, 464, 476, 486, 509, 548, 553, 560, 627, 652, 720, 738, 771, 786, 823, 830, 852, 898, 946, 948, 983, 991], "q = (0, 1/2, 0)": [40, 50, 55, 64, 76, 81, 95, 119, 135, 149, 163, 165, 173, 191, 195, 196, 217, 221, 230, 238, 250, 263, 270, 283, 284, 287, 307, 309, 312, 315, 322, 341, 345, 366, 366, 376, 390, 391, 398, 417, 420, 430, 448, 448, 452, 469, 476, 486, 504, 534, 537, 553, 650, 658, 716, 733, 776, 790, 811, 828, 851, 899, 944, 946, 984, 995], "q = (0, 0, 1/2)": [48, 51, 52, 56, 65, 79, 100, 121, 128, 152, 160, 170, 179, 184, 195, 209, 212, 216, 241, 242, 244, 253, 273, 274, 287, 293, 304, 310, 314, 322, 332, 336, 347, 364, 372, 377, 386, 392, 401, 410, 424, 425, 443, 443, 453, 458, 479, 489, 513, 519, 552, 558, 651, 654, 717, 767, 780, 804, 822, 822, 855, 907, 932, 950, 964, 981], "q = (1/2, 1/2, 0)": [66, 74, 75, 76, 84, 99, 100, 126, 137, 146, 160, 167, 185, 188, 200, 204, 215, 221, 221, 227, 239, 241, 263, 265, 272, 272, 286, 318, 320, 327, 332, 334, 359, 364, 366, 375, 385, 404, 406, 410, 418, 422, 444, 447, 456, 472, 479, 495, 522, 524, 535, 551, 620, 667, 730, 743, 786, 793, 817, 827, 873, 879, 940, 943, 969, 985], "q = (1/2, 0, 0)": [70, 71, 75, 81, 86, 101, 104, 126, 131, 153, 161, 165, 180, 190, 197, 200, 214, 221, 230, 230, 236, 240, 253, 253, 265, 278, 312, 313, 313, 333, 340, 345, 348, 363, 369, 380, 383, 391, 399, 403, 421, 434, 441, 450, 455, 476, 486, 487, 515, 521, 531, 548, 628, 677, 724, 742, 784, 791, 829, 857, 875, 878, 938, 938, 960, 977], "q = (1/2, 0, 1/2)": [71, 76, 81, 82, 82, 91, 107, 117, 140, 150, 159, 159, 168, 186, 199, 204, 219, 222, 227, 235, 236, 244, 249, 255, 268, 284, 297, 297, 330, 332, 341, 342, 352, 368, 369, 375, 382, 393, 401, 402, 422, 429, 446, 448, 467, 470, 475, 497, 513, 521, 540, 542, 615, 661, 730, 763, 783, 797, 839, 840, 874, 881, 937, 939, 961, 976], "q = (1/2, 1/2, 1/2)": [73, 76, 79, 80, 83, 86, 98, 127, 133, 152, 158, 169, 182, 189, 193, 195, 212, 225, 227, 228, 232, 250, 260, 270, 276, 288, 294, 298, 312, 326, 333, 343, 344, 364, 378, 379, 392, 392, 397, 406, 417, 426, 448, 450, 465, 470, 475, 478, 520, 526, 541, 548, 625, 666, 724, 755, 786, 798, 817, 826, 872, 882, 939, 945, 969, 984]}, "dispersion_cm-1": {"(ζ, 0, 0)": {"ζ = 0": [0, 0, 0, 70, 76, 95, 103, 127, 130, 150, 169, 170, 186, 187, 201, 205, 210, 221, 233, 242, 246, 251, 259, 277, 281, 283, 306, 311, 314, 329, 336, 336, 364, 371, 372, 375, 379, 392, 404, 409, 414, 428, 442, 448, 458, 474, 479, 482, 511, 517, 534, 551, 649, 664, 719, 756, 778, 783, 825, 855, 870, 898, 935, 937, 963, 981], "ζ = 1/4*": [33, 47, 64, 78, 86, 94, 104, 121, 131, 154, 164, 169, 180, 188, 195, 204, 214, 222, 235, 236, 239, 244, 252, 271, 276, 281, 299, 310, 322, 329, 337, 340, 359, 366, 371, 379, 383, 394, 398, 405, 420, 428, 441, 448, 459, 472, 480, 488, 516, 518, 533, 550, 637, 670, 728, 741, 778, 794, 826, 856, 868, 892, 935, 939, 962, 979], "ζ = 1/2": [70, 71, 75, 81, 86, 101, 104, 126, 131, 153, 161, 165, 180, 190, 197, 200, 214, 221, 230, 230, 236, 240, 253, 253, 265, 278, 312, 313, 313, 333, 340, 345, 348, 363, 369, 380, 383, 391, 399, 403, 421, 434, 441, 450, 455, 476, 486, 487, 515, 521, 531, 548, 628, 677, 724, 742, 784, 791, 829, 857, 875, 878, 938, 938, 960, 977]}, "(0, ζ, 0)": {"ζ = 0": [0, 0, 0, 70, 76, 95, 102, 127, 130, 150, 168, 169, 185, 187, 201, 207, 210, 218, 233, 237, 246, 254, 259, 273, 280, 283, 306, 314, 319, 328, 329, 336, 336, 364, 372, 377, 379, 386, 407, 409, 417, 428, 442, 446, 457, 474, 482, 487, 511, 526, 539, 551, 649, 655, 719, 727, 778, 784, 825, 831, 855, 898, 935, 950, 981, 995], "ζ = 1/4*": [25, 29, 45, 69, 73, 87, 98, 124, 134, 150, 165, 169, 179, 187, 196, 203, 210, 219, 230, 243, 250, 253, 265, 276, 281, 294, 297, 310, 317, 323, 329, 339, 342, 362, 371, 375, 384, 392, 399, 412, 423, 434, 436, 449, 455, 473, 480, 485, 506, 533, 536, 552, 649, 657, 717, 730, 778, 785, 820, 829, 852, 899, 939, 948, 983, 995], "ζ = 1/2": [40, 50, 55, 64, 76, 81, 95, 119, 135, 149, 163, 165, 173, 191, 195, 196, 217, 221, 230, 238, 250, 263, 270, 283, 284, 287, 307, 309, 312, 315, 322, 341, 345, 366, 366, 376, 390, 391, 398, 417, 420, 430, 448, 448, 452, 469, 476, 486, 504, 534, 537, 553, 650, 658, 716, 733, 776, 790, 811, 828, 851, 899, 944, 946, 984, 995]}, "(0, 0, ζ)": {"ζ = 0": [0, 0, 0, 70, 76, 95, 103, 127, 130, 150, 169, 171, 186, 187, 201, 206, 210, 218, 233, 237, 246, 259, 261, 273, 283, 285, 307, 314, 322, 327, 329, 336, 349, 364, 372, 379, 380, 389, 408, 409, 417, 428, 442, 442, 455, 474, 480, 482, 511, 521, 547, 551, 649, 656, 719, 768, 778, 803, 819, 825, 855, 907, 935, 949, 963, 981], "ζ = 1/4*": [26, 27, 37, 67, 70, 91, 101, 124, 129, 151, 164, 173, 180, 184, 194, 207, 216, 219, 232, 241, 245, 256, 269, 271, 284, 294, 301, 313, 315, 325, 332, 341, 344, 364, 372, 377, 385, 391, 403, 410, 421, 427, 442, 443, 453, 464, 481, 487, 512, 520, 550, 554, 650, 655, 718, 768, 779, 804, 820, 824, 855, 907, 933, 950, 963, 981], "ζ = 1/2": [48, 51, 52, 56, 65, 79, 100, 121, 128, 152, 160, 170, 179, 184, 195, 209, 212, 216, 241, 242, 244, 253, 273, 274, 287, 293, 304, 310, 314, 322, 332, 336, 347, 364, 372, 377, 386, 392, 401, 410, 424, 425, 443, 443, 453, 458, 479, 489, 513, 519, 552, 558, 651, 654, 717, 767, 780, 804, 822, 822, 855, 907, 932, 950, 964, 981]}}, "density_of_states": {"bin_width_cm-1": 50, "percent_of_modes": [1, 8, 4, 9, 10, 8, 9, 9, 8, 6, 5, 1, 1, 2, 2, 4, 3, 3, 3, 3]}, "mean_frequency_cm-1": 406, "mean_frequency_by_element_cm-1": {"Li": 364, "W": 194, "O": 479}, "debye_temperature_of_the_mean_frequency_K": 780, "widest_gap_cm-1": 43, "branch_groups": [{"branches": 52, "range_cm-1": [0, 572], "kinetic_energy_percent": {"O": 56, "Li": 23, "W": 21}}, {"branches": 12, "range_cm-1": [615, 953], "kinetic_energy_percent": {"O": 93}}, {"branches": 2, "range_cm-1": [960, 999], "kinetic_energy_percent": {"O": 93}}], "zero_point_energy_meV_per_atom": 75.6, "vibrational_free_energy_meV_per_atom": {"50 K": 75, "100 K": 74, "200 K": 65, "298 K": 50, "600 K": -32, "1000 K": -195}, "vibrational_entropy_J_per_K_mol_atoms": {"50 K": 1.5, "100 K": 4.7, "200 K": 12.0, "298 K": 18.4, "600 K": 32.8, "1000 K": 44.7}, "isochoric_heat_capacity_J_per_K_mol_atoms": {"50 K": 2.7, "100 K": 7.1, "200 K": 14.1, "298 K": 18.0, "600 K": 22.5, "1000 K": 24.0}, "isochoric_specific_heat_at_298_K_J_per_g_K": 0.4, "mean_on_site_force_constant_N_per_m": {"Li": 59, "W": 848, "O": 282}, "rms_displacement_along_one_axis_at_298_K_Å": {"Li": 0.13, "W": 0.083, "O": 0.104}, "rms_displacement_along_one_axis_at_0_K_Å": {"Li": 0.087, "W": 0.03, "O": 0.058}, "rms_displacement_by_axis_at_298_K_Å": {"Li": {"a": 0.127, "b": 0.113, "c": 0.141}, "W": {"a": 0.075, "b": 0.081, "c": 0.092}, "O": {"a": 0.1, "b": 0.099, "c": 0.111}}}, "measured": ["Measured: highest zone-centre phonon 966 cm⁻¹ (powder, Raman spectroscopy)."], "structure": {"cell": {"a": 5.06, "b": 7.05, "c": 8.33, "alpha": 69.66, "beta": 77.45, "gamma": 84.83}, "sites": [["Li", "2i", 0.1409, 0.5024, 0.2667], ["Li", "2i", 0.3094, 0.2393, 0.9046], ["W", "2i", 0.1873, 0.9508, 0.3354], ["W", "2i", 0.3017, 0.7465, 0.822], ["O", "2i", 0.0497, 0.1065, 0.1323], ["O", "2i", 0.0798, 0.7119, 0.3679], ["O", "2i", 0.1789, 0.5216, 0.8201], ["O", "2i", 0.1801, 0.9144, 0.5749], ["O", "2i", 0.353, 0.2523, 0.2999], ["O", "2i", 0.3554, 0.6868, 0.0362], ["O", "2i", 0.4608, 0.0622, 0.766]], "relaxed_in": "r²SCAN", "starting_structure": "a measured one from the Crystallography Open Database"}, "ground_state": {"method": "r²SCAN", "program": "dft", "energy_above_hull_meV_per_atom": 0, "magnetic_order": "none"}, "notes_on_the_results": {"notes": ["The zone's boundary is listed only where a wave doubles the cell. The softest mode there has 76% of its kinetic energy on W and 22% on O."]}, "run_times": {"this_property": ["r²SCAN single point, 298 runs: from 7 s (22 atoms, 64 k-points) to 30 s (44 atoms, 32 k-points) on 16 vCPUs (AMD EPYC), summing to 94 min.", "r²SCAN DFPT permittivity and Born charges with their ground state (22 atoms, 45 k-points, further k-points of its own for the field's response): 42 s on 4 vCPUs (Intel Xeon 6975P-C).", "phonopy, phonon spectrum and thermal properties from given force constants (22 atoms): 10 s on 4 vCPUs (AMD EPYC).", "phonopy, phonon density of states from given force constants (22 atoms): 5 s on 4 vCPUs (AMD EPYC).", "phonopy, phonon dispersion from given force constants (22 atoms): 2 s on 4 vCPUs (AMD EPYC).", "Together these used 25 vCPU-hours."]}}